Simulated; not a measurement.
{"formula": "Ba2AgScO4", "space_group": "P4/mmm", "property": "Seebeck coefficient against doping and temperature", "of": {"carriers": "holes"}, "method": {"name": "Boltzmann equation at a constant relaxation time, on r²SCAN's bands with spin–orbit coupling", "program": "The DFT code and BoltzTraP2 26.3.1", "known_error": "In our only tests with gaps over 1 eV in r²SCAN, on three oxides and TiCoSb, whose gaps reach 2.2 eV, it fell short of all 14 measured coefficients, typically by a third. Our checks add no k-points between the lines that a note describes, so a value can occasionally be off by several times what they show, above all where many bands cross near an edge, as in a supercell."}, "notes": ["Each mass is that of one parabolic band with as many holes and the same conductivity or Seebeck coefficient.", "The values without an axis are for grains of all orientations side by side.", "While one sign of carrier conducts, the coefficient depends on how the relaxation time changes with energy, and not on its length. The second set of values has scattering in proportion to the density of states, which in doped crystals missed measurements by more, nearly always falling short, and sometimes had the wrong sign.", "Doping only moves the Fermi level in the static crystal's bands, which is crude at 10²¹ per cm³. Phonon drag and polarons are left out, and whether the crystal can be so doped or so heated isn't calculated.", "The remaining notes are on the crystal's structure and ground state.", "r²SCAN puts Cu's and Ag's filled d levels too high, so such a compound's gap is typically 0.8 to 1.5 eV too narrow, and can close."], "caution": "Some of these results are doubtful; see the notes after them.", "values": {"net_doping_per_cm3": [1e+18, 1e+19, 1e+20, 1e+21], "seebeck_coefficient_microvolt_per_K": {"300 K": [534, 340, 180, 117], "600 K": [725, 528, 340, 191], "900 K": [816, 617, 421, 239]}, "seebeck_coefficient_with_scattering_by_density_of_states_microvolt_per_K": {"300 K": [445, 250, 85, -12], "600 K": [579, 382, 193, 48], "900 K": [673, 475, 280, 110]}, "seebeck_coefficient_by_axis_microvolt_per_K": {"a": {"300 K": [522, 329, 169, 96], "600 K": [706, 509, 322, 180], "900 K": [807, 609, 413, 236]}, "c": {"300 K": [556, 362, 200, 141], "600 K": [751, 554, 364, 202], "900 K": [826, 628, 431, 243]}}, "conductivity_over_relaxation_time_1e18_per_ohm_m_s": {"300 K": [0.021, 0.21, 1.9, 15], "600 K": [0.015, 0.15, 1.4, 12], "900 K": [0.011, 0.1, 1.0, 9.4]}, "conductivity_over_relaxation_time_by_axis_1e18_per_ohm_m_s": {"a": {"300 K": [0.021, 0.21, 1.8, 12], "600 K": [0.013, 0.13, 1.2, 9.2], "900 K": [0.0086, 0.085, 0.84, 7.4]}, "c": {"300 K": [0.022, 0.22, 2.1, 21], "600 K": [0.018, 0.18, 1.8, 17], "900 K": [0.014, 0.14, 1.4, 13]}}, "fermi_level_below_the_valence_band_top_eV": {"300 K": [-0.09, -0.03, 0.05, 0.16], "600 K": [-0.27, -0.15, -0.03, 0.11], "900 K": [-0.5, -0.32, -0.14, 0.05]}, "conductivity_mass_in_electron_masses": {"300 K": [1.3, 1.3, 1.5, 1.9], "600 K": [1.9, 1.9, 2.0, 2.4], "900 K": [2.7, 2.7, 2.7, 3.0]}, "seebeck_mass_in_electron_masses": {"300 K": [1.4, 1.4, 1.7, 4.4], "600 K": [3.0, 3.0, 3.2, 4.4], "900 K": [4.0, 4.0, 4.1, 4.5]}, "highest_power_factor_over_relaxation_time_1e10_W_per_m_K2_s": {"300 K": 20, "600 K": 42, "900 K": 54}, "doping_at_that_power_factor_per_cm3": {"300 K": 1e+21, "600 K": 1e+21, "900 K": 1e+21}, "seebeck_coefficient_at_that_power_factor_microvolt_per_K": {"300 K": 117, "600 K": 191, "900 K": 239}, "gap_of_these_bands_eV": 2.28}, "structure": {"cell": {"a": 4.122, "c": 8.411}, "sites": [["Ag", "1a", 0, 0, 0], ["Ba", "2h", 0.5, 0.5, 0.2794], ["Sc", "1b", 0, 0, 0.5], ["O", "2e", 0, 0.5, 0.5], ["O", "2g", 0, 0, 0.2394]], "relaxed_in": "r²SCAN", "starting_structure": "a calculated one, made by putting other elements into a structure from the Materials Project or the Crystallography Open Database and relaxing it with the learned potential PET-OMat"}, "ground_state": {"method": "r²SCAN", "program": "dft", "energy_above_hull_meV_per_atom": 0, "magnetic_order": "none"}, "notes_on_the_results": {"notes": ["The bands have a gap of 2.28 eV, against a gap of 2.33 eV without spin–orbit coupling.", "Within 0.3 eV of their top, the valence bands have maxima at Z (one valley), at Z (one valley, 0.08 eV lower), at X (2 valleys, 0.18 eV lower), at M (one valley, 0.21 eV lower) and further off at other points. Valleys with a barrier of under 15 meV between them count as one. Where two bands cross, the interpolation can make the crossing look like a valley.", "The sums count the calculated bands' states within 1.2 eV of the band edges, with BoltzTraP2's limit on the Fermi function's argument (fd._FD_XMAX) set to 60. For the second set, our script finds the mean squared velocity at each energy in bins of 0.005 meV, on up to eight randomly shifted k-meshes.", "BoltzTraP2 interpolated the bands from 398 k-points that symmetry leaves distinct, and misses further points near the edges by about 1 meV. The crystal's lattice planes lie up to 8.4 Å apart, so each k-point near a band edge was put on a line of 12 across the zone, at right angles to those planes. As a check, the sums were repeated with lines of half as many, and with a Fourier series that is smoother from one line to the next, each time with other random shifts. That changes the given tables of Seebeck coefficients and conductivities by 3% or less, with a coefficient's size taken as at least 86 μV/K and at most 500.", "The highest power factor is sought among the dopings of 10¹⁷ to 10²¹ per cm³ that give the coefficient the carriers' own sign, and leave the Fermi level within 0.5 eV of the gap. At 300, 600 and 900 K it is still rising at one of those limits."]}, "run_times": {"this_property": ["r²SCAN+SOC single point with band energies, 2 runs (8 atoms, 64 k-points): 9 s (bands at 40 k-points) and 19 s (bands at 128 k-points) on 16 vCPUs (AMD EPYC).", "r²SCAN+SOC single point with band energies (8 atoms, 64 k-points, bands at 4 k-points): 12 s on 4 vCPUs (Intel Xeon).", "r²SCAN+SOC single point with band energies, 2 runs (8 atoms, 64 k-points, bands at 134 k-points): 90 s to 2.9 min each on 4 vCPUs (Intel Xeon).", "BoltzTraP2, band interpolation and Boltzmann transport, 3 runs (8 atoms, 7 bands): from 9 s to 13 s (both of those: 398 irreducible k-points) on 4 vCPUs (AMD EPYC), summing to 31 s.", "BoltzTraP2, band interpolation and search for valleys (8 atoms, 7 bands, 136 irreducible k-points): 3 s on 4 vCPUs (Intel Xeon).", "Together these used 28 vCPU-minutes."]}}